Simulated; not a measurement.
{"formula": "HfI4", "space_group": "C2/c", "property": "point defect", "of": {"defect": "Ho on Hf's site"}, "method": {"name": "r²SCAN+rVV10 supercell at one k-point, searched from several starting structures in PBEsol, corrected for its size, and set against HSE06's band edges, with the 4f electrons of Ho held in the core, as many as Ho³⁺ has", "program": "VASP 6.6.1, with our DFT code for the band edges and the permittivity, and pydefect 0.10.1 for the correction", "known_error": "This sort of defect wasn't checked systematically, but donors' levels deeper than 0.1 eV were 0.4 eV from measured ones on average, and anion vacancies' 0.6 eV; any level at which the 4f shell of Ho gains or loses an electron is missing, and so is any charge that needs one, and localised holes were up to 0.8 eV too deep; formation energies were 0.5 eV off for Schottky and Frenkel pairs, nearly all in halides, and a like calculation of neutral oxygen vacancies was 0.8 eV off."}, "notes": ["Charges from +1 to −1 were calculated, in a supercell of 60 atoms whose images lie 11.8 Å apart. There, at one mean-value k-point, away from Γ, VASP relaxed twelve defect structures with PBEsol, and then, with r²SCAN+rVV10, the best at each charge that the defect held. A relaxation stops, often at its first step in the second functional, once it is predicted to gain under 4 meV more in the first or 8 meV in the second, and that gain is counted. One that runs out of steps may have up to 50 meV left. The size correction (after Kumagai and Oba) uses a static permittivity of 5.5 to 9.0 by axis.", "The 4f electrons of Ho are held in the core, so any band edge, level or trapping that they would bring is left out.", "The remaining notes are on the crystal's structure and ground state.", "The gap of a halide in r²SCAN+rVV10 is typically 25 to 35% too narrow, by our tests.", "With spin–orbit coupling a gap in r²SCAN+rVV10 is usually too narrow, so it needn't be nearer the real one than the gap without."], "caution": "Some of these results are doubtful; see the notes after them.", "structure": {"cell": {"a": 11.801, "b": 11.813, "c": 12.918, "beta": 116.36}, "sites": [["Hf", "8f", 0.0772, 0.1385, 0.1248], ["I", "8f", 0.0535, 0.3658, 0.115], ["I", "8f", 0.0633, 0.1161, 0.6201], ["I", "8f", 0.1742, 0.1172, 0.37], ["I", "8f", 0.1898, 0.3759, 0.8645]], "relaxed_in": "r²SCAN+rVV10", "starting_structure": "a measured one from the Crystallography Open Database"}, "values": {"host_band_gap_eV": 2.86, "stable_charges": [0, -1], "further_charges_may_be_stable": true, "transition_levels": [{"charges": "0/-1", "above_valence_band_eV": 1.12, "below_conduction_band_eV": 1.74, "kind": "hole localised at the defect"}], "formation_energy_with_fermi_level_at_valence_band_top_eV": {"+1": 1.88, "0": 1.56, "-1": 2.69}, "formation_energy_with_fermi_level_in_mid_gap_eV": 1.25, "growth_for_these_energies": {"favours_the_defect": "most", "chemical_potentials_from_elements_at_0_K_eV": {"Ho": -3.27, "Hf": -0.88}, "in_equilibrium_with": ["I₂ gas at 1000 K and 1 bar", "solid HoI₃ (structure by analogy)"]}, "unpaired_electrons_outside_4f_shells": {"0": 1, "-1": 0}, "capture_of_a_carrier": {"charge_before": 0, "captures": "electron", "zero_phonon_line_eV": 1.74, "relaxation_energy_eV": 0.83, "mean_phonon_energy_meV": 11, "huang_rhys_factor": 77.9, "classical_barrier_to_nonradiative_capture_eV": 0.25, "emission_peak_if_radiative_eV": 0.91, "emission_width_at_300_K_eV": 0.49}}, "ground_state": {"method": "r²SCAN+rVV10", "program": "our DFT code", "energy_above_hull_meV_per_atom": 0, "magnetic_order": "none"}, "notes_on_the_results": {"notes": ["Aligned by the mean electrostatic potential, HSE06's valence-band top lies 0.31 eV below r²SCAN+rVV10's, and its conduction-band bottom 0.24 eV above r²SCAN+rVV10's, whose gap is 2.31 eV with the supercell's settings. These values leave out spin–orbit coupling, which narrows the ground state's gap by 0.28 eV. Unless it is said below, a deep level stays put while those edges move, so its depth changes by that edge's shift.", "At the level (0/−1) the hole is localised on a pair of I that were 4.37 Å apart. Its energy is taken from the orbital that it empties, in the distorted cell with that orbital filled, since r²SCAN would spread it out, and moves with the valence-band top from r²SCAN to HSE06. It isn't known whether the defect can turn positive, since no starting structure put a second hole into the first one's distortion.", "At a charge of −1, it has 6 I at 2.84 to 3.16 Å, where Hf had 6 I at 2.70 to 3.01 Å. At a charge of 0 the defect has the localised hole. It is shared by two I, which close from 4.37 to 3.47 Å and hold 46% of its orbital each.", "At a charge of +1 it or the atoms near it can rearrange, but the best such structure that was found misses being stable by 0.32 eV where it comes nearest: it has 6 I at 2.91 to 3.19 Å, where Hf had 6 I at 2.70 to 3.01 Å, and lies 0.5 Å off the site, and one I atom has moved 1.3 Å off its site, and two I have formed a bond of 2.90 Å.", "At a charge of 0 the defect can capture an electron from the conduction-band bottom, which frees 1.74 eV. The atoms then move, by 10.6 amu^½ Å in mass-weighted distance, and give 0.83 eV to phonons, so the emission peaks at 0.91 eV. Of that relaxation, 0.10 eV is the correction for the cell's size, mostly for the ions' polarisation beyond it. The motion and its forces are only those within the cell. By the forces that set off that motion, the phonons' mean energy is 11 meV, and so the Huang–Rhys factor is 78. That makes the band 0.22 eV wide at half its height in the cold, and 0.49 eV at 300 K. The two states' parabolas cross 0.25 eV up, which is the classical barrier to capture without light. Any error in HSE06's gap passes into these energies. Stiff modes rule the phonons' mean energy, so the Huang–Rhys factor is a lower bound. This isn't the light of a transition within Ho's own d or f shells, which wasn't calculated. In our tests in GaN, this method's emission peaks were 0.15 to 0.9 eV too low.", "By this method a hole also traps itself in the perfect crystal, by 0.23 eV, so no more than the rest of its depth binds it to the defect.", "I₂ is taken as no richer than at 1000 K and 1 bar, and all else is at 0 K. With the Fermi level less than 0.18 eV below the conduction-band bottom its energy is below zero, so it would form until it had pushed the Fermi level back.", "Only the nearest neighbours are listed, so longer bonds may be left out. HSE06 often makes so wide a gap too narrow, by a few tenths of an eV or, in the widest, by over 2 eV, so levels may lie further from one edge or both than is given, and one just inside the true gap may be missed. The edges' error also passes into the formation energies of charged states, and of those with a shallow or localised carrier.", "The remaining notes are on the crystal's structure and ground state.", "The ground state's band edges weren't searched for again with spin–orbit coupling, so its gap with that may be too wide."]}, "run_times": {"this_property": ["Our DFT code, r²SCAN single point (20 atoms, 12 k-points): 16 s on 4 vCPUs (AMD EPYC).", "Our DFT code, r²SCAN single point (20 atoms, 75 k-points): 20 s on 16 vCPUs (AMD EPYC).", "Our DFT code, r²SCAN single point with band energies, 2 runs (20 atoms): 16 s (30 k-points, bands at 4 k-points) and 37 s (12 k-points, bands at 42 k-points) on 16 vCPUs.", "Our DFT code, r²SCAN single point with band energies (20 atoms, 12 k-points, bands at 5 k-points): 25 s on 4 vCPUs (AMD EPYC).", "Our DFT code, HSE06 single point with band energies (20 atoms, 12 k-points, bands at 1 k-point): 6.4 min on 32 vCPUs (Intel Xeon).", "Our DFT code, r²SCAN DFPT Γ-point phonons, permittivity and Born charges with their ground state (20 atoms, 24 k-points, further k-points of its own for the field's response): 4.4 min on 16 vCPUs (Intel Xeon).", "pydefect, finite-size charge corrections, 20 runs: 2 to 5 s each on 4 vCPUs, summing to 55 s.", "Its runs, timed or not, include those on the perfect crystal, and any on an element, but not those behind its hull of competing phases."]}}